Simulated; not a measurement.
{"material": "amorphous SiO₂/largely crystalline HfO₂ with an oxide layer of 75% Gd and 25% Mg", "family": "dipole layers between amorphous silica and largely crystalline hafnia", "design": {"dopant": "Gd", "codopant": "Mg", "share": 25}, "added_cations_1e14_per_cm2": {"Gd": 5.44, "Mg": 1.81}, "method": "Learned potentials made this structure. NEP89 quenched the two films, and PET-MAD relaxed them, and then, with every mass set to 25 u, melted the middle of the stack at 5000 K, held it at 3200 K for 4.5 ps, cooled it to 1400 K in 9 ps and then to 100 K, and relaxed it. r²SCAN in VASP at 420 eV (PAW, Γ point, dipole correction) then relaxed it for up to 12 steps, towards 0.12 eV/Å. Atoms tagged 0 stayed where the potentials put them, and those tagged 2 moved as one body. A threshold shift is the vacuum step of a blank, which is the same stack with a layer of HfO₂, less this stack's. The learned potential is poor for open 4f shells, so it melted Y in place of Gd, and only the DFT relaxation tells the two apart. There Gd is trivalent, with its 4f electrons held in the core, so their levels are left out of the gap. Our DFT code has no PAW file of Eu, Gd or Yb with 4f in the core, so VASP calculated these cells. The undoped ones are our DFT code's.", "check_against_measurements": "This method missed its check: for six elements, differences between mean shifts were 0.32 V off, where 0.25 was allowed and predicting no change gives 0.44. That supports a large change's direction, and not its size. The other quantities are unchecked. Measured with Gd alone, in other stacks: about −0.35 V from a cap of unknown dose, though +0.11 V without the gate's silicon overlayer (Caraveo-Frescas et al., Applied Physics Letters, 2012).", "limits": "There is no silicon channel, gate metal or fixed charge, and the layer was put at the interface by hand. The potentials have no explicit long-range electrostatics. PET-MAD's energies favour large dipoles more than r²SCAN's do, so it probably exaggerates differences between layers. The slab's free faces can set its gap. The melt's height is fixed by an assumed volume for each oxide, which the added thickness mostly repeats.", "note": "This is one small glass. Its step scatters from glass to glass by 0.6 to 1.2 V, depending on the layer, so only the mean of many is a prediction. A state's shares are of its weight inside VASP's PAW spheres, and another division would give other shares.", "zero_of_the_shifts": "The blank only adds HfO₂ to HfO₂, which should shift nothing, yet its vacuum step lies 0.26 ± 0.05 V from that of the stack with no layer, for an unknown cause. So the zero of these shifts is unsure by about that much, and those from the blank were mostly more negative than the measured ones.", "threshold_shift_of_all_cells_V": {"mean": -0.456, "standard_error": 0.075, "cells": 126, "mean_from_the_stack_with_no_layer": -0.186}, "r2SCAN": {"vacuum_step_hafnia_less_silica_eV": -0.226, "slab_gap_eV": 4.149, "highest_filled_state_shares": {"O": 0.86, "Si": 0.0, "Hf": 0.05, "Gd": 0.09, "Mg": 0.0}, "lowest_empty_state_shares": {"O": 0.5, "Si": 0.3, "Hf": 0.1, "Gd": 0.08, "Mg": 0.02}, "threshold_shift_V": -1.399, "largest_force_left_eV_per_angstrom": 0.081, "dopants": {"Gd": {"effective_coordination_number": 6.03, "oxygen_bond_angstrom": 2.318, "share_of_its_oxygens_on_Si": 0.23, "share_of_its_oxygens_on_Hf": 0.73}, "Mg": {"effective_coordination_number": 4.7, "oxygen_bond_angstrom": 2.042, "share_of_its_oxygens_on_Si": 0.67, "share_of_its_oxygens_on_Hf": 0.44}}, "Si_O_Si_bridges": 43, "oxygens_on_one_Si": 10, "O_O_bonds": 0}, "structure_from_the_learned_potentials": {"cell_angstrom": [10.5, 10.5, 28.0], "elements": "O Si O O O O O O O O O O O Si Si Si O O Si Si O O O O Si Si O Si Si O Si O Si O O O O Si O Si Si O O O Si O O O O O Si O O O O O O O Si O Si O Si O O Si Si Si Si O O O O Hf O O O Hf O O O Hf O O Hf O O Hf Hf O O Hf O O O O Hf O O O O Hf Hf O Hf O Hf Hf O Hf O O O Hf O O Hf O O Hf O O O Hf Hf O Hf O O O O Hf Hf O O Hf O O O O O Hf O O Gd O O O O Gd Gd O O Gd Mg O Gd Mg O O Gd O O", "tags": "1001100011101111001100100000111001101100011111010110100111100001110011001211212221112211222111111221212222212112122211212211211122122112211122211111111111111111111", "positions_angstrom": [[8.824, 0.645, 10.314], [8.002, 7.991, 5.976], [7.133, 3.147, 7.347], [7.864, 6.678, 9.485], [10.156, 3.702, 12.834], [8.863, 3.274, 5.439], [6.727, 7.056, 5.589], [1.797, 2.548, 8.426], [3.114, 4.752, 13.641], [7.503, 6.364, 14.041], [3.248, 5.419, 11.111], [3.029, 1.208, 6.512], [2.178, 7.987, 15.002], [6.024, 9.489, 12.034], [0.271, 2.366, 12.119], [5.976, 6.742, 13.716], [7.755, 9.486, 5.314], [6.931, 1.698, 5.09], [5.63, 3.457, 10.294], [1.172, 8.739, 13.987], [6.109, 5.636, 7.722], [7.339, 0.576, 7.451], [0.241, 2.439, 10.487], [2.779, 5.827, 8.328], [5.842, 5.8, 6.135], [6.678, 1.872, 8.217], [9.803, 2.257, 7.895], [6.895, 0.259, 5.892], [4.069, 9.584, 9.707], [4.715, 3.289, 11.698], [4.084, 4.762, 12.367], [10.271, 7.116, 8.107], [10.006, 3.238, 6.576], [5.889, 8.044, 12.714], [7.436, 2.317, 11.975], [5.298, 10.439, 5.894], [6.694, 4.681, 10.309], [8.269, 0.988, 11.82], [10.113, 4.796, 7.022], [2.876, 5.554, 6.728], [8.895, 7.682, 8.766], [6.51, 2.197, 9.779], [9.707, 1.174, 12.662], [5.51, 9.434, 10.451], [10.029, 10.107, 10.036], [3.243, 0.228, 10.738], [8.03, 8.326, 7.561], [4.464, 4.038, 9.292], [1.516, 6.285, 6.143], [2.302, 8.991, 12.748], [2.176, 9.491, 11.245], [4.183, 9.732, 8.06], [7.542, 10.076, 12.227], [0.881, 2.665, 5.927], [4.234, 6.1, 6.004], [9.346, 8.687, 9.888], [5.517, 5.417, 12.777], [2.886, 8.5, 10.118], [3.79, 5.525, 9.571], [3.01, 3.944, 6.535], [10.464, 6.344, 6.683], [6.355, 4.455, 5.32], [4.367, 0.51, 7.098], [1.81, 2.18, 12.617], [0.439, 0.264, 8.866], [6.463, 5.937, 9.274], [2.219, 2.569, 6.846], [7.271, 3.165, 5.734], [0.435, 1.898, 8.984], [5.032, 6.61, 9.697], [9.401, 7.14, 5.677], [5.075, 1.674, 8.0], [4.612, 10.434, 18.71], [9.748, 0.001, 22.482], [0.965, 10.318, 19.116], [1.054, 5.307, 15.201], [6.248, 9.038, 21.088], [9.755, 6.247, 18.797], [2.748, 1.261, 20.902], [2.749, 3.786, 21.09], [7.999, 1.295, 22.858], [8.078, 8.951, 17.286], [1.095, 5.163, 18.905], [7.618, 1.959, 14.55], [7.997, 7.919, 21.378], [4.497, 6.545, 22.849], [7.579, 10.032, 15.685], [5.961, 0.816, 14.664], [2.749, 0.003, 22.483], [4.499, 9.353, 22.909], [9.746, 1.255, 20.899], [6.245, 1.132, 18.837], [7.997, 2.398, 19.254], [0.965, 2.387, 15.316], [4.53, 5.057, 19.097], [8.097, 7.668, 19.209], [7.975, 3.809, 17.308], [4.499, 1.295, 22.853], [2.749, 9.036, 21.091], [9.714, 4.993, 17.225], [6.249, 6.512, 20.897], [2.821, 6.152, 18.852], [4.498, 2.67, 21.382], [9.748, 3.781, 21.093], [6.248, 5.254, 22.478], [7.995, 4.105, 22.908], [4.497, 7.922, 21.38], [4.612, 3.647, 17.643], [7.997, 9.353, 22.905], [0.968, 8.905, 17.647], [4.515, 2.417, 19.293], [1.0, 4.102, 22.908], [7.974, 5.142, 18.945], [6.249, 0.004, 22.482], [9.75, 9.032, 21.09], [0.996, 6.543, 22.858], [9.737, 1.08, 18.771], [6.417, 7.78, 17.249], [9.752, 6.505, 20.897], [2.742, 0.96, 18.792], [2.743, 6.51, 20.899], [4.499, 4.104, 22.908], [9.465, 2.276, 17.147], [2.888, 6.187, 15.349], [0.998, 7.916, 21.383], [8.344, 4.317, 15.39], [6.291, 6.349, 18.749], [6.202, 2.308, 17.183], [0.999, 9.352, 22.91], [7.998, 6.546, 22.85], [3.111, 4.873, 16.932], [2.748, 5.254, 22.481], [7.997, 2.668, 21.384], [0.922, 7.674, 19.239], [9.913, 10.176, 17.144], [0.999, 2.667, 21.382], [6.248, 3.787, 21.088], [4.704, 10.304, 15.748], [6.171, 4.903, 17.189], [0.967, 2.325, 19.115], [6.251, 1.261, 20.901], [9.748, 5.253, 22.482], [0.996, 1.293, 22.854], [7.833, 10.385, 18.661], [4.422, 8.79, 17.211], [0.883, 10.205, 14.634], [5.17, 0.112, 12.829], [3.002, 2.248, 17.226], [0.632, 9.901, 11.192], [2.687, 0.974, 15.361], [0.985, 3.654, 17.161], [2.632, 7.378, 17.258], [10.379, 7.826, 13.812], [9.536, 0.989, 15.233], [1.354, 3.789, 13.968], [4.813, 6.809, 14.858], [9.54, 6.268, 15.184], [3.786, 1.589, 12.392], [9.734, 7.612, 17.058], [4.504, 7.595, 19.223], [7.814, 3.89, 13.409], [4.358, 2.009, 14.306], [2.489, 10.118, 17.171]]}, "structure_after_r2SCAN": {"cell_angstrom": [10.5, 10.5, 28.0], "elements": "O Si O O O O O O O O O O O Si Si Si O O Si Si O O O O Si Si O Si Si O Si O Si O O O O Si O Si Si O O O Si O O O O O Si O O O O O O O Si O Si O Si O O Si Si Si Si O O O O Hf O O O Hf O O O Hf O O Hf O O Hf Hf O O Hf O O O O Hf O O O O Hf Hf O Hf O Hf Hf O Hf O O O Hf O O Hf O O Hf O O O Hf Hf O Hf O O O O Hf Hf O O Hf O O O O O Hf O O Gd O O O O Gd Gd O O Gd Mg O Gd Mg O O Gd O O", "tags": "1001100011101111001100100000111001101100011111010110100111100001110011001211212221112211222111111221212222212112122211212211211122122112211122211111111111111111111", "positions_angstrom": [[8.869, 0.638, 10.412], [8.002, 7.991, 5.976], [7.133, 3.147, 7.347], [7.866, 6.69, 9.486], [10.321, 3.788, 12.887], [8.863, 3.274, 5.439], [6.727, 7.056, 5.589], [1.797, 2.548, 8.426], [3.257, 4.838, 13.699], [7.633, 6.35, 14.037], [3.279, 5.424, 11.131], [3.029, 1.208, 6.512], [2.438, 8.118, 15.041], [6.077, 9.543, 12.027], [0.397, 2.445, 12.152], [6.121, 6.78, 13.697], [7.755, 9.486, 5.314], [6.931, 1.698, 5.09], [5.672, 3.461, 10.318], [1.366, 8.883, 14.106], [6.109, 5.636, 7.722], [7.339, 0.576, 7.451], [0.281, 2.493, 10.511], [2.779, 5.827, 8.328], [5.842, 5.8, 6.135], [6.678, 1.872, 8.217], [9.803, 2.257, 7.895], [6.895, 0.259, 5.892], [4.127, 9.603, 9.718], [4.782, 3.342, 11.728], [4.172, 4.824, 12.388], [10.271, 7.116, 8.107], [10.006, 3.238, 6.576], [6.07, 8.096, 12.708], [7.558, 2.446, 11.982], [5.298, 10.439, 5.894], [6.742, 4.67, 10.263], [8.371, 1.096, 11.904], [10.113, 4.796, 7.022], [2.876, 5.554, 6.728], [8.895, 7.682, 8.766], [6.514, 2.171, 9.79], [9.833, 1.259, 12.701], [5.597, 9.476, 10.432], [10.064, 10.104, 10.08], [3.293, 0.275, 10.683], [8.03, 8.326, 7.561], [4.488, 4.033, 9.311], [1.516, 6.285, 6.143], [2.422, 9.2, 12.817], [2.257, 9.543, 11.279], [4.183, 9.732, 8.06], [7.538, 10.251, 12.397], [0.881, 2.665, 5.927], [4.234, 6.1, 6.004], [9.343, 8.715, 9.862], [5.6, 5.521, 12.716], [2.982, 8.505, 10.2], [3.796, 5.515, 9.582], [3.01, 3.944, 6.535], [10.464, 6.344, 6.683], [6.355, 4.455, 5.32], [4.367, 0.51, 7.098], [1.94, 2.248, 12.615], [0.443, 0.292, 8.904], [6.471, 5.938, 9.271], [2.219, 2.569, 6.846], [7.271, 3.165, 5.734], [0.434, 1.923, 9.011], [5.039, 6.608, 9.693], [9.401, 7.14, 5.677], [5.075, 1.674, 8.0], [4.93, 10.645, 18.79], [10.058, 0.191, 22.6], [1.292, 10.51, 19.242], [1.276, 5.454, 15.293], [6.558, 9.228, 21.207], [10.05, 6.444, 18.931], [3.058, 1.451, 21.02], [3.059, 3.976, 21.208], [8.309, 1.485, 22.976], [8.392, 9.137, 17.445], [1.387, 5.376, 19.011], [7.773, 2.019, 14.572], [8.307, 8.109, 21.496], [4.807, 6.736, 22.968], [7.904, 10.121, 15.8], [6.184, 0.831, 14.526], [3.059, 0.193, 22.601], [4.809, 9.544, 23.028], [10.056, 1.445, 21.017], [6.546, 1.336, 18.979], [8.314, 2.602, 19.386], [1.227, 2.544, 15.395], [4.806, 5.252, 19.221], [8.412, 7.868, 19.344], [8.252, 3.974, 17.507], [4.809, 1.485, 22.971], [3.059, 9.226, 21.209], [9.96, 5.19, 17.358], [6.559, 6.702, 21.015], [3.11, 6.358, 18.976], [4.808, 2.86, 21.501], [10.058, 3.971, 21.212], [6.558, 5.445, 22.597], [8.305, 4.295, 23.026], [4.807, 8.112, 21.498], [4.907, 3.848, 17.787], [8.307, 9.543, 23.023], [1.266, 9.098, 17.783], [4.805, 2.61, 19.421], [1.31, 4.292, 23.026], [8.276, 5.34, 19.109], [6.559, 0.194, 22.6], [10.06, 9.222, 21.208], [1.306, 6.733, 22.976], [10.051, 1.261, 18.916], [6.751, 7.934, 17.392], [10.062, 6.695, 21.016], [3.057, 1.147, 18.914], [3.053, 6.7, 21.018], [4.809, 4.295, 23.026], [9.753, 2.446, 17.295], [3.099, 6.325, 15.455], [1.308, 8.106, 21.502], [8.619, 4.344, 15.526], [6.593, 6.528, 18.893], [6.519, 2.552, 17.382], [1.309, 9.542, 23.028], [8.308, 6.736, 22.968], [3.41, 5.054, 17.032], [3.058, 5.444, 22.6], [8.307, 2.858, 21.502], [1.243, 7.869, 19.365], [10.205, 10.357, 17.324], [1.309, 2.857, 21.5], [6.558, 3.978, 21.206], [5.039, 10.463, 15.794], [6.479, 5.105, 17.354], [1.274, 2.506, 19.236], [6.561, 1.452, 21.019], [10.058, 5.443, 22.6], [1.306, 1.483, 22.972], [8.113, 10.599, 18.774], [4.732, 8.957, 17.31], [1.094, 10.328, 14.802], [5.133, 0.101, 12.79], [3.322, 2.419, 17.336], [0.689, 9.833, 11.192], [2.968, 1.126, 15.467], [1.259, 3.824, 17.278], [2.896, 7.543, 17.338], [10.572, 7.97, 13.929], [9.745, 1.149, 15.378], [1.502, 3.921, 14.031], [5.001, 6.874, 14.873], [9.729, 6.404, 15.336], [3.864, 1.633, 12.406], [10.042, 7.799, 17.197], [4.794, 7.777, 19.341], [8.01, 4.002, 13.516], [4.633, 2.074, 14.258], [2.796, 10.293, 17.299]]}, "run_times": ["melt and quench of 2 cells with the learned potential PET-MAD, 64 runs (163 atoms): 2,871 to 4,697 s each on 4 vCPUs (AMD EPYC).", "r²SCAN relaxation in VASP, 126 runs (163 atoms): 988 to 4,144 s each on 16 vCPUs (AMD EPYC, Intel Xeon).", "HSE06 single point in VASP, 4 runs (163 atoms): 1,244 to 1,640 s each on 16 vCPUs (AMD EPYC, Intel Xeon)."]}